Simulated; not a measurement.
{"formula": "Ru0.5Fe0.5Al6", "space_group": "Cmcm", "property": "random alloy", "of": {"alloy": "Ru1-xFexAl6", "x": 0.5}, "method": {"name": "r²SCAN on a special quasirandom cell of 112 atoms, at 0 K and without the entropy of mixing", "program": "The DFT code, and icet 4.0 for the arrangement", "known_error": "We have no test on such alloys, and in our tests on eight alloys of two metals, the mixing energy missed the measured or fitted one by 17 meV per atom on average, and by 48 in Cu–Au."}, "notes": ["In our tests two codes' mixing energies differed by up to 1.3 meV per atom, which here would be 0.04 eV in the interaction parameter.", "Neither end member was found to have moments, and the cell was calculated without spin.", "The distances are means over each shared site's 10 nearest atoms.", "The formation energy is relative to ferromagnetic bcc Fe, hcp Ru and fcc Al.", "Our list of phases has no other structure of this formula, so none was compared.", "r²SCAN puts the magnetic metals Cr, Fe and Co too low in energy beside many of their compounds, so one that has been made can seem unstable, most of all where that element is among its competing phases. In our tests, the formation energies of CoSb, Co₂P, Zr₂Co, HfCo₂, FeGe, FeSi and Cr₃Si lay about 0.1 to 0.2 eV per atom above measured ones, but those of Pt's alloys with Cr or Fe (CrPt₃, FePt, FePt₃ and Fe₃Pt) lay about as far below."], "values": {"mixing_energy_meV_per_atom": 1.9, "interaction_parameter_eV_per_shared_site": 0.054, "formation_energy_eV_per_atom": -0.236, "density_g_per_cm3": 3.78, "volume_Å3_per_atom": 15.1, "volume_above_vegards_law_percent": 0.1, "mean_nearest_neighbour_distances_Å": {"Ru–Al": 2.58, "Fe–Al": 2.52}}, "structure": {"cell": {"a": 7.421, "b": 6.458, "c": 8.82}, "sites": [[{"Ru": 0.5, "Fe": 0.5}, "4c", 0, 0.0367, 0.25], ["Al", "8e", 0.1787, 0, 0], ["Al", "8f", 0, 0.3552, 0.0989], ["Al", "8g", 0.1813, 0.705, 0.25]], "relaxed_in": "r²SCAN", "starting_structure": "one between the relaxed RuAl6 and FeAl6, both begun in the structure of RuAl6, which is a calculated one from the Materials Project"}, "ground_state": {"method": "r²SCAN", "program": "dft", "energy_above_hull_meV_per_atom": 5}, "notes_on_the_results": {"notes": ["By a learned potential, RuAl6 would distort in this structure and gain 2 meV per atom. Its energy and volume leave that out, while the alloy's cell was free to distort, so the mixing energy may be too low, and the departure from Vegard's law may be the distortion's.", "Among measured and predicted phases the hull is of RuAl6 (Cmcm), Fe4Al13 (C2/m) and Al, and lies 3 meV per atom below the end members in this structure, from which the mixing energy is taken.", "The mixing energy takes the end members on the cell's own k-points, and would be 1.9 meV per atom with them on their usual meshes. In our tests on small cells of metals, the k-points left errors of up to 4 meV per atom in the mixing energy.", "The structure is the supercell's average, in RuAl6's symmetry, and the atoms lie up to 0.06 Å from its sites. A learned potential took the relaxation's first steps, and DFT finished it."]}, "run_times": {"this_property": ["r²SCAN single point, 14 runs (14 atoms): from 6 s (144 k-points, light settings) to 27 s (144 k-points, spin-polarised, light settings) on 4 vCPUs, summing to 3.4 min.", "r²SCAN single point, 17 runs: from 7 s (14 atoms, 400 k-points) to 3.0 min (112 atoms, 4×4×4 k-mesh) on 16 vCPUs, summing to 5.4 min.", "r²SCAN relaxation, 9 runs: from 5 s (14 atoms, 192 k-points, 5 steps) to 4.0 min (112 atoms, 3×3×3 k-mesh, 6 steps) on 16 vCPUs (AMD EPYC), summing to 6.2 min.", "r²SCAN single point with band energies, 5 runs (14 atoms, 216 k-points): from 6 s (bands at 54 k-points) to 11 s (bands at 199 k-points) on 16 vCPUs, summing to 42 s.", "The learned potential PET-OMat, first guess at the structure, which DFT may not use (14 atoms): 8 s on 4 vCPUs (Intel Xeon).", "The learned potential PET-MAD, relaxations of the shaken end members, with the choice of their supercell, 2 runs (112 atoms): 60 to 65 s each on 4 vCPUs (Intel Xeon).", "HSE06 single point with band energies, 2 runs (14 atoms, bands at 12 k-points): 2.0 min (64 k-points) and 3.6 min (108 k-points) on 16 vCPUs.", "icet and the learned potential PET-MAD, search for a special quasirandom structure, and its relaxation to start DFT from (112 atoms): 89 s on 4 vCPUs (Intel Xeon).", "Together these used 5.3 vCPU-hours.", "Its runs, timed or not, include those on its pure end members."]}}